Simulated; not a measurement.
{"formula": "SrCo2Ga2", "space_group": "I4/mmm", "property": "plasma frequency and Fermi velocity", "method": {"name": "r²SCAN", "program": "The DFT code and BoltzTraP2 26.3.1", "known_error": "In our tests on 28 metals, its plasma frequencies missed the measured ones by 13% in the median and were mostly too high, most of all in the magnets Fe and FeSn, at 1.7 and 2.6 times the measured."}, "notes": ["BoltzTraP2 interpolated the bands from 525 irreducible k-points. The sums over the Fermi surface are at 300 K, without spin–orbit coupling. The plasma frequency is Drude's, unscreened. All electrons are taken to have one mean free path λ, which isn't calculated. Correlations that make electrons heavier are left out.", "These are the figures of the magnetic order that is given, and can change much with that order.", "The remaining notes are on the crystal's structure and ground state.", "r²SCAN puts the magnetic metals Cr, Fe and Co too low in energy beside many of their compounds, so one that has been made can seem unstable, most of all where that element is among its competing phases.", "r²SCAN can give a metal moments that are too large, or that the real one lacks, and can choose the wrong order."], "caution": "Some of these results are doubtful; see the notes after them.", "structure": {"cell": {"a": 4.238, "c": 10.228}, "sites": [["Sr", "2a", 0, 0, 0], ["Co", "4d", 0, 0.5, 0.25], ["Ga", "4e", 0, 0, 0.3513]], "relaxed_in": "r²SCAN", "starting_structure": "a calculated one from the Alexandria database"}, "values": {"plasma_frequency_eV": 0.75, "rms_fermi_velocity_1e5_m_per_s": 2.38, "resistivity_times_mean_free_path_1e-16_ohm_m2": 215, "lowest_plasma_frequency_eV": 0.62, "highest_plasma_frequency_eV": 0.81, "resistivity_times_mean_free_path_along_best_axis_1e-16_ohm_m2": 186, "resistivity_times_mean_free_path_along_worst_axis_1e-16_ohm_m2": 312}, "ground_state": {"method": "r²SCAN", "program": "dft", "energy_above_hull_meV_per_atom": 204, "magnetic_order": "antiferromagnetic"}, "notes_on_the_results": {"notes": ["The plasma frequency is 0.81 eV in the ab plane and 0.62 along c, with a root mean square of 0.75. On their own k-mesh, these sums have 0.071 states per eV and atom at the Fermi level.", "The resistivity times λ is 186 × 10⁻¹⁶ Ω m² in the ab plane and 312 along c, with a harmonic mean of 215.", "In this method it has few carriers, whose number rests on a slight overlap of the bands, so these figures are only rough."]}, "run_times": {"this_property": ["r²SCAN single point with band energies (5 atoms, 972 k-points, bands at 89 k-points, spin-polarised): 30 s on 4 vCPUs (AMD EPYC).", "r²SCAN single point with band energies, 4 runs (5 atoms, 972 k-points, spin-polarised): from 16 s (bands at 210 k-points) to 25 s (bands at 525 k-points) on 16 vCPUs (AMD EPYC), summing to 80 s.", "BoltzTraP2, band interpolation and Boltzmann transport, 3 runs (5 atoms, 10 bands): from 4 s (89 irreducible k-points) to 7 s (210 irreducible k-points) on 4 vCPUs (Intel Xeon), summing to 16 s.", "Together these used 24 vCPU-minutes."]}}